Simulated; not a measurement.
{"material": "amorphous Si₆₉Mg₂₁Al₁₀ oxide", "family": "silicate glasses and oxynitrides", "design": {"base": "Si", "second": "Al", "second_percent": 10, "third": "Mg", "third_percent": 21, "fourth": null, "fourth_percent": 0, "nitrogen": 0}, "nominal_atomic_percent": {"Al": 3.65, "Mg": 7.66, "O": 63.5, "Si": 25.18}, "method": "One cell of this glass, which learned potentials quenched from the melt and DFT then relaxed. One cell's values scatter about the glass's. Springs kept the hot anions from pairing. So fast a quench leaves more disorder than a real glass has, and the composition may really crystallise or unmix. VASP then calculated the cells in r²SCAN+rVV10 at one k-point, without spin. A cell counts as relaxed if no force is over 0.15 eV/Å. A learned potential proposes how the ions follow a strain or a field, and directions in which it slides are pinned. That can leave one cell's modulus a fifth too high. The moduli are Voigt's averages, an upper bound. Neighbours are counted within 1.32 times the cation's usual distance to its three nearest anions, and their means are over the cations. The mean bond length averages each kind of bond's median. The formation energy is from the elements' crystals and molecules, whose runs had their own cutoff and k-meshes, with no correction. The electrons' responses are plain r²SCAN's. The spectrum is of independent electrons on a finer mesh, with the empty bands raised by HSE06's shift. Tauc's line is fitted where α is 30,000 to 200,000 per cm, and no gap is given where it ends well below the cells' lowest transitions. The index is at 633 nm, from ε∞ in a finite field, with that spectrum's dispersion.", "check_against_measurements": {"summary": "Against measurements on dense films and bulk glasses of oxides and oxynitrides, this method's mean error, and its root-mean-square error in a change, were: density 1% low and 5% (45 cases); Young's modulus 18% low and 21% (29 cases); index 1% high and 3% (34 cases); dielectric constant κ 3% low and 37% (76 cases); Tauc gap 13% low and 23% (31 cases, and 1 with no value). Over amorphous materials of all sorts, they were 1% high and 2% for 50 bond lengths, and 1% high and 13% for 53 coordination numbers. No formation energy or thermal conductivity was compared.", "properties": {"density": {"bar": "met", "least_change_taken_as_resolved": "12%"}, "Young's modulus": {"bar": "missed, with an error in a change of 21% (23% among films), against a bar of 11% and 64% for predicting no change", "least_change_taken_as_resolved": "26%"}, "refractive index": {"bar": "missed, with an error in a change of 4.1% among films, against a bar of 3.5% and 19% for predicting no change", "least_change_taken_as_resolved": "7%"}, "dielectric constant κ": {"bar": "missed, with an error in a change of 37% (45% among films), against a bar of 15% and 90% for predicting no change", "least_change_taken_as_resolved": "57%"}, "Tauc gap": {"bar": "missed, with an error in a change of 23%, against a bar of 9% and 39% for predicting no change", "least_change_taken_as_resolved": "26%"}, "mean bond length": {"bar": "missed, with an error in a change of 2.7% among films, against a bar of 2% and 22% for predicting no change", "least_change_taken_as_resolved": "4%"}, "mean coordination number": {"bar": "missed, with an error in a change of 13% (15% among films), against a bar of 10% and 69% for predicting no change", "least_change_taken_as_resolved": "17%"}}}, "atoms_in_the_cell": {"Al": 4, "Mg": 8, "O": 64, "Si": 25}, "density_g_per_cm3": 2.568, "youngs_modulus_gpa": 81.051, "mean_coordination": 4.081, "mean_bond_length_angstrom": 1.737, "formation_energy_ev_per_atom": -2.988, "bulk_modulus_gpa": 51.54, "shear_modulus_gpa": 32.737, "failures": [], "structure_from_the_learned_potential": {"cubic_cell_side_angstrom": 10.983, "positions_angstrom": {"Al": [[1.134, 8.792, 4.304], [5.901, 1.814, 5.75], [8.731, 8.049, 7.748], [1.783, 10.93, 2.307]], "Mg": [[1.285, 10.922, 10.06], [7.394, 10.44, 8.167], [3.011, 2.518, 7.16], [3.896, 5.633, 5.703], [0.062, 2.529, 5.948], [9.83, 5.341, 7.879], [2.655, 8.767, 7.708], [5.576, 7.498, 7.662]], "O": [[0.88, 4.972, 8.388], [7.711, 5.935, 10.349], [1.364, 0.981, 0.866], [1.538, 3.069, 10.258], [5.482, 6.79, 5.744], [9.528, 7.444, 0.503], [10.792, 9.432, 10.37], [0.981, 7.06, 10.609], [10.131, 3.413, 9.419], [3.288, 8.182, 10.264], [7.015, 7.739, 1.101], [8.193, 2.331, 10.867], [9.545, 3.621, 6.643], [2.959, 5.631, 9.759], [1.852, 3.346, 1.92], [4.501, 9.188, 7.366], [2.091, 0.956, 5.923], [6.373, 1.637, 4.113], [6.139, 3.826, 10.21], [1.474, 10.43, 8.141], [3.655, 2.153, 0.331], [10.287, 3.859, 2.447], [8.331, 5.605, 1.899], [2.64, 6.896, 7.401], [0.717, 10.197, 3.436], [8.387, 1.392, 2.522], [4.155, 10.585, 5.108], [8.221, 10.284, 9.898], [3.217, 4.454, 7.212], [10.244, 0.871, 10.129], [2.378, 9.633, 1.271], [6.312, 9.206, 5.422], [1.636, 9.275, 5.95], [7.934, 4.524, 8.334], [0.931, 3.242, 4.457], [9.669, 5.714, 4.191], [6.359, 2.765, 1.668], [7.052, 10.03, 2.412], [8.892, 10.448, 4.15], [8.418, 1.837, 8.269], [4.169, 2.165, 5.512], [10.714, 0.125, 5.974], [5.844, 1.235, 10.437], [5.616, 5.881, 8.622], [6.822, 3.031, 6.505], [3.892, 1.749, 8.623], [5.008, 9.353, 1.001], [3.541, 10.743, 10.228], [2.991, 6.504, 1.358], [1.14, 5.54, 2.975], [9.952, 7.363, 8.874], [6.081, 0.339, 6.801], [9.143, 6.73, 6.587], [3.625, 5.501, 3.847], [9.438, 10.377, 1.381], [7.145, 8.437, 8.19], [2.236, 7.729, 3.636], [7.93, 3.732, 3.617], [8.963, 9.557, 6.809], [10.286, 8.368, 4.875], [2.884, 0.941, 3.269], [5.541, 7.984, 3.238], [7.789, 7.44, 4.409], [1.019, 2.454, 7.71]], "Si": [[9.225, 2.082, 9.686], [1.224, 10.714, 6.576], [2.581, 6.301, 2.976], [9.511, 10.455, 10.751], [4.251, 1.277, 10.063], [9.062, 4.721, 3.022], [6.208, 7.763, 4.7], [9.68, 9.925, 5.418], [3.6, 9.46, 0.279], [2.574, 6.788, 10.825], [0.841, 3.954, 3.046], [9.21, 7.01, 4.994], [2.101, 2.428, 0.663], [5.204, 10.057, 6.215], [8.123, 6.667, 0.722], [6.723, 5.087, 9.37], [2.509, 5.518, 8.189], [10.574, 7.781, 10.323], [8.144, 3.222, 7.33], [6.152, 8.774, 1.959], [0.711, 3.412, 8.946], [7.213, 2.4, 3.009], [8.454, 10.784, 2.615], [6.589, 2.544, 0.091], [3.326, 0.959, 4.781]]}}, "structure_relaxed_by_dft": {"cubic_cell_side_angstrom": 10.947, "positions_angstrom": {"Al": [[1.187, 8.728, 4.312], [5.869, 1.811, 5.762], [8.697, 8.021, 7.725], [1.789, 10.874, 2.308]], "Mg": [[1.245, 10.946, 10.009], [7.332, 10.397, 8.177], [2.968, 2.54, 7.13], [4.14, 5.303, 5.576], [0.018, 2.504, 5.914], [9.811, 5.34, 7.843], [2.622, 8.796, 7.745], [5.537, 7.465, 7.602]], "O": [[0.861, 4.938, 8.371], [7.601, 5.985, 10.295], [1.354, 0.955, 0.879], [1.522, 2.986, 10.205], [5.498, 6.715, 5.686], [9.513, 7.388, 0.499], [10.775, 9.391, 10.342], [0.991, 7.009, 10.583], [10.077, 3.404, 9.402], [3.289, 8.137, 10.224], [7.044, 7.757, 1.152], [8.154, 2.313, 10.855], [9.493, 3.613, 6.612], [2.957, 5.55, 9.741], [1.842, 3.352, 1.895], [4.461, 9.16, 7.335], [2.104, 0.983, 5.901], [6.361, 1.618, 4.134], [6.109, 3.818, 10.185], [1.457, 10.452, 8.127], [3.648, 2.133, 0.319], [10.253, 3.839, 2.453], [8.288, 5.538, 1.845], [2.457, 6.96, 7.519], [0.741, 10.128, 3.445], [8.391, 1.424, 2.549], [4.169, 10.615, 5.078], [8.189, 10.219, 9.883], [3.188, 4.488, 7.149], [10.201, 0.858, 10.093], [2.415, 9.578, 1.306], [6.278, 9.164, 5.419], [1.633, 9.273, 5.948], [7.906, 4.529, 8.325], [0.947, 3.204, 4.448], [9.632, 5.706, 4.154], [6.305, 2.719, 1.677], [7.009, 10.066, 2.412], [8.873, 10.409, 4.146], [8.358, 1.838, 8.248], [4.154, 2.24, 5.478], [10.68, 0.17, 5.948], [5.824, 1.218, 10.373], [5.548, 5.822, 8.521], [6.752, 3.066, 6.506], [3.88, 1.741, 8.556], [5.034, 9.347, 0.929], [3.502, 10.703, 10.171], [3.005, 6.474, 1.358], [1.169, 5.523, 3.003], [9.924, 7.33, 8.837], [6.06, 0.343, 6.803], [9.084, 6.707, 6.551], [3.703, 5.377, 3.759], [9.421, 10.343, 1.394], [7.102, 8.403, 8.147], [2.324, 7.662, 3.692], [7.862, 3.747, 3.621], [8.964, 9.52, 6.795], [10.28, 8.331, 4.861], [2.869, 0.97, 3.238], [5.49, 8.008, 3.216], [7.772, 7.456, 4.347], [0.985, 2.434, 7.668]], "Si": [[9.174, 2.071, 9.663], [1.225, 10.718, 6.557], [2.637, 6.245, 2.977], [9.486, 10.401, 10.727], [4.23, 1.264, 10.001], [9.016, 4.703, 3.005], [6.186, 7.74, 4.658], [9.68, 9.891, 5.402], [3.595, 9.422, 0.263], [2.586, 6.734, 10.784], [0.846, 3.94, 3.045], [9.178, 7.001, 4.961], [2.096, 2.402, 0.667], [5.176, 10.035, 6.197], [8.088, 6.649, 0.713], [6.663, 5.081, 9.324], [2.474, 5.527, 8.164], [10.557, 7.739, 10.286], [8.094, 3.233, 7.315], [6.137, 8.794, 1.949], [0.686, 3.384, 8.916], [7.174, 2.396, 3.019], [8.437, 10.773, 2.622], [6.548, 2.527, 0.096], [3.32, 1.013, 4.747]]}}, "run_times": ["melt and quench on the learned potential PET-MAD-S 1.6 (with VASP's single points, to correct its pressure), 6 runs (99 to 101 atoms): 4,930 to 8,057 s each on 4 vCPUs (AMD EPYC).", "r²SCAN+rVV10 relaxation in VASP, 6 runs (99 to 101 atoms): 221 to 764 s each on 16 vCPUs (AMD EPYC, Intel Xeon).", "r²SCAN response to a field in VASP, 4 runs (99 to 101 atoms): 721 to 1,322 s each on 16 vCPUs (AMD EPYC, Intel Xeon).", "r²SCAN response to a field in VASP (again, by damped steps, as the Born charges had missed their sum rule), 3 runs (99 to 101 atoms): 944 to 1,540 s each on 16 vCPUs (AMD EPYC, Intel Xeon).", "r²SCAN+rVV10 force constants in VASP, 4 runs (99 to 101 atoms): 443 to 1,266 s each on 16 vCPUs (AMD EPYC, Intel Xeon).", "r²SCAN+rVV10 elastic constants in VASP, 6 runs (99 to 101 atoms): 645 to 1,116 s each on 16 vCPUs (AMD EPYC, Intel Xeon).", "HSE06 levels in VASP, 4 runs (99 to 101 atoms): 113 to 170 s each on 16 vCPUs (AMD EPYC).", "r²SCAN optical spectrum in VASP, 4 runs (99 to 101 atoms): 531 to 1,001 s each on 16 vCPUs (AMD EPYC)."]}